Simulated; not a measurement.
{"formula": "SmNiGa4", "space_group": "Cmcm", "property": "Bader charges", "method": {"name": "r²SCAN, with Bader's analysis of the density", "program": "our DFT code", "known_error": "In our tests on ten compounds of lanthanides with 4f in the core, our DFT code's charge on the lanthanide was 0.03 to 0.08 e higher than VASP's, and no other element's differed by more."}, "notes": ["Sites are numbered by element in the order of the structure's list, and are given only where an element's atoms differ by 0.05 e or more.", "A Bader charge is not an oxidation state: in a salt it's usually smaller, and in an alloy it also counts how the atoms share the space.", "Our own script averages the atoms' charges, and gives any maximum of the density on a bond between two like atoms of a non-metal or metalloid to those atoms.", "Electrons between the atoms, as in an electride, count as an atom's unless the density has a maximum there.", "The remaining notes are on the crystal's structure and ground state.", "Sm is calculated as trivalent, with its 4f electrons held in the core, so their moment and levels are left out. Its PAW file is pslibrary's, regenerated with an added f projector that was set by agreement with VASP."], "values": {"mean_charges_e": {"Sm": 1.44, "Ni": -0.72, "Ga": -0.18}, "charges_of_unlike_sites_e": {"Ga1": -0.4, "Ga2": -0.18, "Ga3": -0.07}, "mean_basin_volumes_Å3": {"Sm": 18.4, "Ni": 14.6, "Ga": 17.6}}, "structure": {"cell": {"a": 4.1, "b": 15.404, "c": 6.535}, "sites": [["Sm", "4c", 0, 0.3843, 0.25], ["Ni", "4c", 0, 0.724, 0.25], ["Ga", "4a", 0, 0, 0], ["Ga", "4c", 0, 0.5742, 0.25], ["Ga", "8f", 0, 0.1883, 0.0529]], "relaxed_in": "r²SCAN", "starting_structure": "a calculated one from the Materials Project"}, "ground_state": {"method": "r²SCAN", "program": "our DFT code", "energy_above_hull_meV_per_atom": 18, "magnetic_order_without_4f_moments": "none"}, "run_times": {"this_property": ["Our DFT code, r²SCAN single point with Bader charges (12 atoms, 480 k-points): 25 s on 16 vCPUs (AMD EPYC)."]}}